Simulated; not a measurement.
{"material": "amorphous Be₀.₇Hf₀.₃O₁.₃ on 4H-SiC", "family": "amorphous insulators on GaN and silicon carbide", "design": {"channel": "4H-SiC", "host": "Be", "guest": "Hf", "share": 0.3, "nitrogen": 0}, "what": "one periodic stack of amorphous Be₀.₇Hf₀.₃O₁.₃ and 4H-SiC(0001), with two interfaces", "formula": "Be35Hf15C120H24O77Si120", "method": "Quenched from the melt with the learned potential PET-MAD, and partly relaxed in r²SCAN with the channel's inner planes held. The barriers use this stack's line-up, HSE06 edges for the channel, and dielectric-dependent PBE0 edges for the vibrating glass. The channel is two mirrored halves, whose backs are capped with hydrogen and face each other across a gap.", "check_against_measurements": {"summary": "Barriers for holes were compared with 18 photoemission values from three groups, mostly of simple oxides on GaN. A change of insulator within one group's values was 0.63 eV off, against 1.03 eV for predicting no change, but among the metal oxides alone it was hardly better than predicting no change. Barriers for electrons failed the same check (1.6 eV off, no better than no change), and oxynitrides, the interface's own dipole and the other properties are unchecked.", "properties": {"barrier for holes": {"bar": "missed, with an error in a change of 0.63 eV, where 0.5 was allowed and predicting no change gives 1.03", "least_change_taken_as_resolved": "0.65 eV"}}, "failed": {"barrier for electrons": "an error in a change of 1.63 eV, against a bar of 0.50 and 1.60 for predicting no change"}}, "known_limit": "Against 12 measured cases on GaN and SiC, ten of this method's conduction edges were within about 0.8 eV, as often high as low. MgO's was about 3 eV too low, and that of an oxide of Al and Ti 1.5 eV too high. So a change in the barrier for electrons between insulators was no better than predicting none.", "caveats": ["By our own rule, a cell is partly crystallised if its cations' strongest Bragg peak is over half a perfect crystal's. Glassy ones have 0.15 to 0.4 of it, and some lie between.", "The hybrid's gaps of these glasses can miss those of real films by about 2 eV either way. Silica's is 9.9 eV against a measured 8.9 (Afanas'ev and Stesmans, 2000), and MgO's barriers on GaN are 2.3 eV for holes and 0.1 for electrons, against a measured 1.2 and 2.8 (Supardan and colleagues, 2019)."], "quench_ps": 14.1, "partly_crystallised": false, "strongest_bragg_peak_of_the_cations": 0.158, "barriers_ev": {"electrons": 0.939, "holes": 3.036}, "r2scan_gap_at_one_k_point_ev": 2.43, "largest_force_left_ev_angstrom": 0.074, "structure_from_learned_potential": {"lattice_angstrom": [[9.228, 5.328, 0.0], [-9.228, 5.328, 0.0], [0.0, 0.0, 43.138]], "sites_fractional": [["Si", 0.0059, 0.499, 0.6358], ["Si", 0.1685, 0.8276, 0.6366], ["Si", 0.0045, 0.9988, 0.6381], ["Si", 0.1654, 0.3303, 0.6347], ["Si", 0.3369, 0.6661, 0.6332], ["Si", 0.3349, 0.1678, 0.6341], ["Si", 0.5008, 0.4989, 0.6353], ["Si", 0.6679, 0.8312, 0.6376], ["Si", 0.508, 0.0022, 0.6365], ["Si", 0.6631, 0.3302, 0.6365], ["Si", 0.8327, 0.6662, 0.6373], ["Si", 0.8364, 0.1719, 0.6356], ["C", 0.1684, 0.6643, 0.6195], ["C", 0.3365, 0.9992, 0.6224], ["C", 0.1662, 0.1638, 0.6207], ["C", 0.3335, 0.4966, 0.6207], ["C", 0.5046, 0.8343, 0.6211], ["C", 0.5008, 0.3337, 0.6201], ["C", 0.6676, 0.6667, 0.6211], ["C", 0.8364, 0.0006, 0.6237], ["C", 0.6699, 0.1684, 0.6204], ["C", 0.8351, 0.4988, 0.6232], ["C", 0.0014, 0.8326, 0.6226], ["C", 0.0016, 0.3329, 0.6201], ["Si", 0.1664, 0.6662, 0.5766], ["Si", 0.334, 0.9996, 0.5777], ["Si", 0.166, 0.1657, 0.5769], ["Si", 0.3332, 0.499, 0.5769], ["Si", 0.5013, 0.8339, 0.5772], ["Si", 0.5003, 0.3336, 0.5768], ["Si", 0.6668, 0.6669, 0.5774], ["Si", 0.8338, 0.9998, 0.5781], ["Si", 0.6672, 0.1671, 0.5771], ["Si", 0.8336, 0.4998, 0.5781], ["Si", 0.0, 0.8334, 0.5779], ["Si", 0.0, 0.3334, 0.5767], ["C", 0.1667, 0.5, 0.5624], ["C", 0.3333, 0.8333, 0.5624], ["C", 0.1667, 1.0, 0.5624], ["C", 0.3333, 0.3333, 0.5624], ["C", 0.5, 0.6667, 0.5624], ["C", 0.5, 0.1667, 0.5624], ["C", 0.6667, 0.5, 0.5624], ["C", 0.8333, 0.8333, 0.5624], ["C", 0.6667, 1.0, 0.5624], ["C", 0.8333, 0.3333, 0.5624], ["C", 0.0, 0.6667, 0.5624], ["C", 0.0, 0.1667, 0.5624], ["Si", 0.1667, 0.5, 0.5185], ["Si", 0.3333, 0.8333, 0.5185], ["Si", 0.1667, 1.0, 0.5185], ["Si", 0.3333, 0.3333, 0.5185], ["Si", 0.5, 0.6667, 0.5185], ["Si", 0.5, 0.1667, 0.5185], ["Si", 0.6667, 0.5, 0.5185], ["Si", 0.8333, 0.8333, 0.5185], ["Si", 0.6667, 1.0, 0.5185], ["Si", 0.8333, 0.3333, 0.5185], ["Si", 0.0, 0.6667, 0.5185], ["Si", 0.0, 0.1667, 0.5185], ["C", 0.1667, 0.6667, 0.5039], ["C", 0.3333, 0.0, 0.5039], ["C", 0.1667, 0.1667, 0.5039], ["C", 0.3333, 0.5, 0.5039], ["C", 0.5, 0.8333, 0.5039], ["C", 0.5, 0.3333, 0.5039], ["C", 0.6667, 0.6667, 0.5039], ["C", 0.8333, 0.0, 0.5039], ["C", 0.6667, 0.1667, 0.5039], ["C", 0.8333, 0.5, 0.5039], ["C", 0.0, 0.8333, 0.5039], ["C", 0.0, 0.3333, 0.5039], ["Si", 0.1667, 0.6667, 0.4602], ["Si", 0.3333, 0.0, 0.4602], ["Si", 0.1667, 0.1667, 0.4602], ["Si", 0.3333, 0.5, 0.4602], ["Si", 0.5, 0.8333, 0.4602], ["Si", 0.5, 0.3333, 0.4602], ["Si", 0.6667, 0.6667, 0.4602], ["Si", 0.8333, 0.0, 0.4602], ["Si", 0.6667, 0.1667, 0.4602], ["Si", 0.8333, 0.5, 0.4602], ["Si", 0.0, 0.8333, 0.4602], ["Si", 0.0, 0.3333, 0.4602], ["C", 1.0, 0.5, 0.4457], ["C", 0.1667, 0.8333, 0.4457], ["C", 0.0, 0.0, 0.4457], ["C", 0.1667, 0.3333, 0.4457], ["C", 0.3333, 0.6667, 0.4457], ["C", 0.3333, 0.1667, 0.4457], ["C", 0.5, 0.5, 0.4457], ["C", 0.6667, 0.8333, 0.4457], ["C", 0.5, 1.0, 0.4457], ["C", 0.6667, 0.3333, 0.4457], ["C", 0.8333, 0.6667, 0.4457], ["C", 0.8333, 0.1667, 0.4457], ["Si", 1.0, 0.5, 0.4018], ["Si", 0.1667, 0.8333, 0.4018], ["Si", 0.0, 0.0, 0.4018], ["Si", 0.1667, 0.3333, 0.4018], ["Si", 0.3333, 0.6667, 0.4018], ["Si", 0.3333, 0.1667, 0.4018], ["Si", 0.5, 0.5, 0.4018], ["Si", 0.6667, 0.8333, 0.4018], ["Si", 0.5, 1.0, 0.4018], ["Si", 0.6667, 0.3333, 0.4018], ["Si", 0.8333, 0.6667, 0.4018], ["Si", 0.8333, 0.1667, 0.4018], ["C", 0.1667, 0.6667, 0.3872], ["C", 0.3333, 0.0, 0.3872], ["C", 0.1667, 0.1667, 0.3872], ["C", 0.3333, 0.5, 0.3872], ["C", 0.5, 0.8333, 0.3872], ["C", 0.5, 0.3333, 0.3872], ["C", 0.6667, 0.6667, 0.3872], ["C", 0.8333, 0.0, 0.3872], ["C", 0.6667, 0.1667, 0.3872], ["C", 0.8333, 0.5, 0.3872], ["C", 0.0, 0.8333, 0.3872], ["C", 0.0, 0.3333, 0.3872], ["H", 0.1667, 0.6667, 0.3624], ["H", 0.3333, 0.0, 0.3624], ["H", 0.1667, 0.1667, 0.3624], ["H", 0.3333, 0.5, 0.3624], ["H", 0.5, 0.8333, 0.3624], ["H", 0.5, 0.3333, 0.3624], ["H", 0.6667, 0.6667, 0.3624], ["H", 0.8333, 0.0, 0.3624], ["H", 0.6667, 0.1667, 0.3624], ["H", 0.8333, 0.5, 0.3624], ["H", 0.0, 0.8333, 0.3624], ["H", 0.0, 0.3333, 0.3624], ["Si", 0.9994, 0.5017, 0.0007], ["Si", 0.1626, 0.8313, 0.0004], ["Si", 0.9968, 0.0027, 0.0007], ["Si", 0.1598, 0.33, 0.0002], ["Si", 0.3323, 0.6707, 0.9998], ["Si", 0.3372, 0.1741, 0.0001], ["Si", 0.5012, 0.4997, 0.001], ["Si", 0.6588, 0.8285, 0.9992], ["Si", 0.5007, 0.0015, 0.9995], ["Si", 0.6673, 0.3344, 0.0003], ["Si", 0.8289, 0.6702, 0.9998], ["Si", 0.8282, 0.1648, 0.9996], ["C", 0.1668, 0.6681, 0.0154], ["C", 0.3319, 0.0018, 0.013], ["C", 0.1658, 0.1672, 0.0147], ["C", 0.3302, 0.4997, 0.0127], ["C", 0.4978, 0.8338, 0.0148], ["C", 0.5011, 0.3352, 0.0158], ["C", 0.6638, 0.6673, 0.0153], ["C", 0.8277, 0.9973, 0.014], ["C", 0.6654, 0.1667, 0.0147], ["C", 0.8333, 0.5045, 0.0141], ["C", 0.9976, 0.8355, 0.0143], ["C", 0.9956, 0.3319, 0.0147], ["Si", 0.1671, 0.6671, 0.0586], ["Si", 0.3333, 0.0004, 0.0577], ["Si", 0.1666, 0.1667, 0.0584], ["Si", 0.3326, 0.5, 0.0578], ["Si", 0.4998, 0.8334, 0.0583], ["Si", 0.5003, 0.3336, 0.0588], ["Si", 0.6664, 0.6669, 0.0586], ["Si", 0.8318, 0.9992, 0.0581], ["Si", 0.6666, 0.1665, 0.0583], ["Si", 0.8333, 0.501, 0.0581], ["Si", 0.9995, 0.8336, 0.0583], ["Si", 0.999, 0.3328, 0.0583], ["C", 0.1667, 0.5, 0.0728], ["C", 0.3333, 0.8333, 0.0728], ["C", 0.1667, 1.0, 0.0728], ["C", 0.3333, 0.3333, 0.0728], ["C", 0.5, 0.6667, 0.0728], ["C", 0.5, 0.1667, 0.0728], ["C", 0.6667, 0.5, 0.0728], ["C", 0.8333, 0.8333, 0.0728], ["C", 0.6667, 1.0, 0.0728], ["C", 0.8333, 0.3333, 0.0728], ["C", 0.0, 0.6667, 0.0728], ["C", 0.0, 0.1667, 0.0728], ["Si", 0.1667, 0.5, 0.1167], ["Si", 0.3333, 0.8333, 0.1167], ["Si", 0.1667, 1.0, 0.1167], ["Si", 0.3333, 0.3333, 0.1167], ["Si", 0.5, 0.6667, 0.1167], ["Si", 0.5, 0.1667, 0.1167], ["Si", 0.6667, 0.5, 0.1167], ["Si", 0.8333, 0.8333, 0.1167], ["Si", 0.6667, 1.0, 0.1167], ["Si", 0.8333, 0.3333, 0.1167], ["Si", 0.0, 0.6667, 0.1167], ["Si", 0.0, 0.1667, 0.1167], ["C", 0.1667, 0.6667, 0.1314], ["C", 0.3333, 0.0, 0.1314], ["C", 0.1667, 0.1667, 0.1314], ["C", 0.3333, 0.5, 0.1314], ["C", 0.5, 0.8333, 0.1314], ["C", 0.5, 0.3333, 0.1314], ["C", 0.6667, 0.6667, 0.1314], ["C", 0.8333, 0.0, 0.1314], ["C", 0.6667, 0.1667, 0.1314], ["C", 0.8333, 0.5, 0.1314], ["C", 0.0, 0.8333, 0.1314], ["C", 0.0, 0.3333, 0.1314], ["Si", 0.1667, 0.6667, 0.1751], ["Si", 0.3333, 0.0, 0.1751], ["Si", 0.1667, 0.1667, 0.1751], ["Si", 0.3333, 0.5, 0.1751], ["Si", 0.5, 0.8333, 0.1751], ["Si", 0.5, 0.3333, 0.1751], ["Si", 0.6667, 0.6667, 0.1751], ["Si", 0.8333, 0.0, 0.1751], ["Si", 0.6667, 0.1667, 0.1751], ["Si", 0.8333, 0.5, 0.1751], ["Si", 0.0, 0.8333, 0.1751], ["Si", 0.0, 0.3333, 0.1751], ["C", 1.0, 0.5, 0.1896], ["C", 0.1667, 0.8333, 0.1896], ["C", 0.0, 0.0, 0.1896], ["C", 0.1667, 0.3333, 0.1896], ["C", 0.3333, 0.6667, 0.1896], ["C", 0.3333, 0.1667, 0.1896], ["C", 0.5, 0.5, 0.1896], ["C", 0.6667, 0.8333, 0.1896], ["C", 0.5, 1.0, 0.1896], ["C", 0.6667, 0.3333, 0.1896], ["C", 0.8333, 0.6667, 0.1896], ["C", 0.8333, 0.1667, 0.1896], ["Si", 1.0, 0.5, 0.2335], ["Si", 0.1667, 0.8333, 0.2335], ["Si", 0.0, 0.0, 0.2335], ["Si", 0.1667, 0.3333, 0.2335], ["Si", 0.3333, 0.6667, 0.2335], ["Si", 0.3333, 0.1667, 0.2335], ["Si", 0.5, 0.5, 0.2335], ["Si", 0.6667, 0.8333, 0.2335], ["Si", 0.5, 1.0, 0.2335], ["Si", 0.6667, 0.3333, 0.2335], ["Si", 0.8333, 0.6667, 0.2335], ["Si", 0.8333, 0.1667, 0.2335], ["C", 0.1667, 0.6667, 0.2481], ["C", 0.3333, 0.0, 0.2481], ["C", 0.1667, 0.1667, 0.2481], ["C", 0.3333, 0.5, 0.2481], ["C", 0.5, 0.8333, 0.2481], ["C", 0.5, 0.3333, 0.2481], ["C", 0.6667, 0.6667, 0.2481], ["C", 0.8333, 0.0, 0.2481], ["C", 0.6667, 0.1667, 0.2481], ["C", 0.8333, 0.5, 0.2481], ["C", 0.0, 0.8333, 0.2481], ["C", 0.0, 0.3333, 0.2481], ["H", 0.1667, 0.6667, 0.2729], ["H", 0.3333, 0.0, 0.2729], ["H", 0.1667, 0.1667, 0.2729], ["H", 0.3333, 0.5, 0.2729], ["H", 0.5, 0.8333, 0.2729], ["H", 0.5, 0.3333, 0.2729], ["H", 0.6667, 0.6667, 0.2729], ["H", 0.8333, 0.0, 0.2729], ["H", 0.6667, 0.1667, 0.2729], ["H", 0.8333, 0.5, 0.2729], ["H", 0.0, 0.8333, 0.2729], ["H", 0.0, 0.3333, 0.2729], ["Hf", 0.9918, 0.8461, 0.9335], ["O", 0.1828, 0.174, 0.7228], ["O", 0.4189, 0.9533, 0.7654], ["O", 0.6851, 0.9938, 0.9083], ["O", 0.3332, 0.6865, 0.9609], ["O", 0.0011, 0.6734, 0.9113], ["Hf", 0.5995, 0.368, 0.7557], ["Be", 0.4832, 0.2325, 0.6891], ["O", 0.1362, 0.3034, 0.9622], ["Be", 0.1388, 0.1905, 0.8441], ["Be", 0.2102, 0.3834, 0.9315], ["O", 0.6678, 0.2527, 0.8512], ["Hf", 0.9936, 0.6351, 0.8644], ["Hf", 0.3306, 0.0394, 0.7977], ["O", 0.5656, 0.3669, 0.9137], ["O", 0.1822, 0.1359, 0.8114], ["O", 0.8424, 0.1674, 0.7917], ["Be", 0.6468, 0.6596, 0.9469], ["Be", 0.9815, 0.1613, 0.9477], ["O", 0.8383, 0.1562, 0.9617], ["Be", 0.6623, 0.3143, 0.9294], ["O", 0.0298, 0.3293, 0.7258], ["Be", 0.4648, 0.3684, 0.9408], ["Be", 0.3507, 0.7091, 0.8618], ["Be", 0.3147, 0.1543, 0.7406], ["Hf", 0.728, 0.6199, 0.8254], ["O", 0.8899, 0.8776, 0.9005], ["Hf", 0.0115, 0.9414, 0.725], ["O", 0.1332, 0.2784, 0.7735], ["O", 0.7533, 0.5345, 0.7309], ["O", 0.0334, 0.0157, 0.6774], ["Be", 0.0104, 0.3353, 0.6883], ["O", 0.7669, 0.5539, 0.8693], ["O", 0.3565, 0.2109, 0.9627], ["O", 0.1839, 0.0222, 0.9205], ["Be", 0.6865, 0.0998, 0.6901], ["O", 0.33, 0.6637, 0.6707], ["Be", 0.0188, 0.3474, 0.8973], ["O", 0.5389, 0.0167, 0.6737], ["O", 0.0972, 0.8503, 0.8629], ["O", 0.5085, 0.4948, 0.7426], ["O", 0.9511, 0.9812, 0.7688], ["O", 0.6692, 0.8227, 0.6759], ["O", 0.5107, 0.9945, 0.9621], ["O", 0.5032, 0.5019, 0.6734], ["O", 0.6377, 0.8776, 0.7832], ["O", 0.0213, 0.764, 0.7287], ["Hf", 0.6413, 0.0641, 0.7654], ["Be", 0.3441, 0.4529, 0.8373], ["Be", 0.3535, 0.3296, 0.8834], ["O", 0.1968, 0.788, 0.8002], ["Hf", 0.1546, 0.6478, 0.933], ["O", 0.6472, 0.4264, 0.8037], ["Be", 0.7945, 0.1564, 0.9242], ["O", 0.7058, 0.6967, 0.7846], ["Be", 0.3786, 0.692, 0.7042], ["O", 0.6938, 0.785, 0.8449], ["O", 0.322, 0.8586, 0.9099], ["O", 0.9581, 0.191, 0.9116], ["O", 0.1804, 0.3642, 0.8458], ["O", 0.7845, 0.8344, 0.7286], ["O", 0.4293, 0.7563, 0.8294], ["O", 0.0354, 0.4943, 0.674], ["O", 0.0358, 0.4745, 0.8105], ["Be", 0.7815, 0.3083, 0.8766], ["O", 0.751, 0.2657, 0.911], ["O", 0.2646, 0.1802, 0.8678], ["Be", 0.0647, 0.1138, 0.7865], ["O", 0.1396, 0.8091, 0.9628], ["O", 0.8172, 0.668, 0.6749], ["O", 0.8432, 0.1959, 0.6743], ["O", 0.1647, 0.7968, 0.6731], ["Be", 0.3134, 0.7333, 0.8047], ["Hf", 0.6524, 0.6263, 0.7037], ["Be", 0.6647, 0.8749, 0.7111], ["O", 0.9254, 0.6515, 0.8201], ["Be", 0.5742, 0.0903, 0.8388], ["O", 0.3106, 0.3272, 0.9192], ["O", 0.6753, 0.0147, 0.8389], ["O", 0.6321, 0.7983, 0.961], ["Hf", 0.2105, 0.7826, 0.7508], ["O", 0.443, 0.7139, 0.8907], ["O", 0.7534, 0.2934, 0.756], ["Be", 0.1273, 0.2714, 0.7373], ["O", 0.6851, 0.0277, 0.7225], ["O", 0.2096, 0.9872, 0.7531], ["O", 0.6318, 0.3107, 0.6737], ["Hf", 0.9657, 0.3605, 0.7691], ["O", 0.6674, 0.3316, 0.9638], ["O", 0.5152, 0.7239, 0.7234], ["Be", 0.6019, 0.8509, 0.824], ["O", 0.393, 0.4686, 0.803], ["Be", 0.9126, 0.6094, 0.7379], ["Be", 0.6537, 0.5144, 0.8962], ["Hf", 0.4886, 0.6374, 0.77], ["O", 0.4696, 0.2131, 0.7245], ["O", 0.1435, 0.3059, 0.673], ["O", 0.9511, 0.3979, 0.8704], ["Hf", 0.4991, 0.857, 0.9293], ["O", 0.3988, 0.0142, 0.8429], ["O", 0.9496, 0.1002, 0.845], ["O", 0.5191, 0.5064, 0.963], ["Be", 0.782, 0.856, 0.7683], ["O", 0.2384, 0.6777, 0.7178], ["O", 0.3143, 0.6632, 0.7739], ["Hf", 0.2718, 0.9949, 0.8801], ["O", 0.0015, 0.5754, 0.7626], ["O", 0.3813, 0.2372, 0.7746], ["O", 0.8169, 0.6942, 0.9617], ["Be", 0.0933, 0.4527, 0.8436], ["O", 0.5599, 0.1536, 0.8008], ["O", 0.995, 0.0148, 0.962], ["O", 0.1542, 0.4708, 0.9145], ["O", 0.3304, 0.1831, 0.6725], ["O", 0.6252, 0.6326, 0.9109], ["O", 0.4495, 0.4803, 0.8657], ["Be", 0.5108, 0.6182, 0.8875], ["Be", 0.6398, 0.2978, 0.8201], ["Be", 0.0326, 0.62, 0.7995], ["O", 0.0159, 0.5116, 0.9635], ["Be", 0.2536, 0.1696, 0.9349], ["O", 0.1818, 0.6271, 0.8592], ["Be", 0.1824, 0.182, 0.6849], ["Be", 0.2881, 0.3024, 0.7907], ["Hf", 0.8009, 0.9577, 0.8751], ["Be", 0.1738, 0.6601, 0.6837], ["Be", 0.8349, 0.1102, 0.8241]]}, "structure_after_r2scan": {"lattice_angstrom": [[9.228, 5.328, 0.0], [-9.228, 5.328, 0.0], [0.0, 0.0, 43.138]], "sites_fractional": [["Si", 0.005, 0.4984, 0.6354], ["Si", 0.1682, 0.8275, 0.6362], ["Si", 0.0041, 0.9983, 0.6374], ["Si", 0.1651, 0.3301, 0.6343], ["Si", 0.3364, 0.6658, 0.6329], ["Si", 0.3344, 0.1675, 0.6336], ["Si", 0.5005, 0.4987, 0.6347], ["Si", 0.6675, 0.8309, 0.637], ["Si", 0.5072, 0.0016, 0.6361], ["Si", 0.6625, 0.3295, 0.636], ["Si", 0.8328, 0.6659, 0.6367], ["Si", 0.8356, 0.1712, 0.6352], ["C", 0.1681, 0.6641, 0.6194], ["C", 0.3359, 0.999, 0.6222], ["C", 0.1659, 0.1638, 0.6204], ["C", 0.3331, 0.4966, 0.6205], ["C", 0.5039, 0.8338, 0.6209], ["C", 0.5003, 0.3334, 0.6198], ["C", 0.6675, 0.6665, 0.6208], ["C", 0.836, 0.0004, 0.6235], ["C", 0.6694, 0.1679, 0.6202], ["C", 0.8346, 0.4984, 0.623], ["C", 0.0014, 0.8323, 0.6223], ["C", 0.0012, 0.3325, 0.6199], ["Si", 0.1664, 0.666, 0.5765], ["Si", 0.334, 0.9995, 0.5776], ["Si", 0.166, 0.1657, 0.5768], ["Si", 0.3331, 0.4989, 0.5768], ["Si", 0.5012, 0.8338, 0.5771], ["Si", 0.5003, 0.3335, 0.5766], ["Si", 0.6667, 0.6668, 0.5772], ["Si", 0.8338, 0.9997, 0.578], ["Si", 0.6671, 0.167, 0.577], ["Si", 0.8335, 0.4996, 0.5779], ["Si", 0.0001, 0.8333, 0.5778], ["Si", 0.9999, 0.3333, 0.5766], ["C", 0.1667, 0.5, 0.5624], ["C", 0.3333, 0.8333, 0.5624], ["C", 0.1667, 1.0, 0.5624], ["C", 0.3333, 0.3333, 0.5624], ["C", 0.5, 0.6667, 0.5624], ["C", 0.5, 0.1667, 0.5624], ["C", 0.6667, 0.5, 0.5624], ["C", 0.8333, 0.8333, 0.5624], ["C", 0.6667, 1.0, 0.5624], ["C", 0.8333, 0.3333, 0.5624], ["C", 0.0, 0.6667, 0.5624], ["C", 0.0, 0.1667, 0.5624], ["Si", 0.1667, 0.5, 0.5185], ["Si", 0.3333, 0.8333, 0.5185], ["Si", 0.1667, 1.0, 0.5185], ["Si", 0.3333, 0.3333, 0.5185], ["Si", 0.5, 0.6667, 0.5185], ["Si", 0.5, 0.1667, 0.5185], ["Si", 0.6667, 0.5, 0.5185], ["Si", 0.8333, 0.8333, 0.5185], ["Si", 0.6667, 1.0, 0.5185], ["Si", 0.8333, 0.3333, 0.5185], ["Si", 0.0, 0.6667, 0.5185], ["Si", 0.0, 0.1667, 0.5185], ["C", 0.1667, 0.6667, 0.5039], ["C", 0.3333, 0.0, 0.5039], ["C", 0.1667, 0.1667, 0.5039], ["C", 0.3333, 0.5, 0.5039], ["C", 0.5, 0.8333, 0.5039], ["C", 0.5, 0.3333, 0.5039], ["C", 0.6667, 0.6667, 0.5039], ["C", 0.8333, 0.0, 0.5039], ["C", 0.6667, 0.1667, 0.5039], ["C", 0.8333, 0.5, 0.5039], ["C", 0.0, 0.8333, 0.5039], ["C", 0.0, 0.3333, 0.5039], ["Si", 0.1667, 0.6667, 0.4602], ["Si", 0.3333, 0.0, 0.4602], ["Si", 0.1667, 0.1667, 0.4602], ["Si", 0.3333, 0.5, 0.4602], ["Si", 0.5, 0.8333, 0.4602], ["Si", 0.5, 0.3333, 0.4602], ["Si", 0.6667, 0.6667, 0.4602], ["Si", 0.8333, 0.0, 0.4602], ["Si", 0.6667, 0.1667, 0.4602], ["Si", 0.8333, 0.5, 0.4602], ["Si", 0.0, 0.8333, 0.4602], ["Si", 0.0, 0.3333, 0.4602], ["C", 1.0, 0.5, 0.4457], ["C", 0.1667, 0.8333, 0.4457], ["C", 0.0, 0.0, 0.4457], ["C", 0.1667, 0.3333, 0.4457], ["C", 0.3333, 0.6667, 0.4457], ["C", 0.3333, 0.1667, 0.4457], ["C", 0.5, 0.5, 0.4457], ["C", 0.6667, 0.8333, 0.4457], ["C", 0.5, 1.0, 0.4457], ["C", 0.6667, 0.3333, 0.4457], ["C", 0.8333, 0.6667, 0.4457], ["C", 0.8333, 0.1667, 0.4457], ["Si", 1.0, 0.5, 0.4018], ["Si", 0.1667, 0.8333, 0.4018], ["Si", 0.0, 0.0, 0.4018], ["Si", 0.1667, 0.3333, 0.4018], ["Si", 0.3333, 0.6667, 0.4018], ["Si", 0.3333, 0.1667, 0.4018], ["Si", 0.5, 0.5, 0.4018], ["Si", 0.6667, 0.8333, 0.4018], ["Si", 0.5, 1.0, 0.4018], ["Si", 0.6667, 0.3333, 0.4018], ["Si", 0.8333, 0.6667, 0.4018], ["Si", 0.8333, 0.1667, 0.4018], ["C", 0.1667, 0.6667, 0.3872], ["C", 0.3333, 0.0, 0.3872], ["C", 0.1667, 0.1667, 0.3872], ["C", 0.3333, 0.5, 0.3872], ["C", 0.5, 0.8333, 0.3872], ["C", 0.5, 0.3333, 0.3872], ["C", 0.6667, 0.6667, 0.3872], ["C", 0.8333, 0.0, 0.3872], ["C", 0.6667, 0.1667, 0.3872], ["C", 0.8333, 0.5, 0.3872], ["C", 0.0, 0.8333, 0.3872], ["C", 0.0, 0.3333, 0.3872], ["H", 0.1667, 0.6667, 0.3624], ["H", 0.3333, 0.0, 0.3624], ["H", 0.1667, 0.1667, 0.3624], ["H", 0.3333, 0.5, 0.3624], ["H", 0.5, 0.8333, 0.3624], ["H", 0.5, 0.3333, 0.3624], ["H", 0.6667, 0.6667, 0.3624], ["H", 0.8333, 0.0, 0.3624], ["H", 0.6667, 0.1667, 0.3624], ["H", 0.8333, 0.5, 0.3624], ["H", 0.0, 0.8333, 0.3624], ["H", 0.0, 0.3333, 0.3624], ["Si", 0.999, 0.5011, 0.0003], ["Si", 0.1625, 0.8312, 0.0001], ["Si", 0.9971, 0.0029, 0.0004], ["Si", 0.1602, 0.33, 0.0001], ["Si", 0.3325, 0.6704, 0.9996], ["Si", 0.3374, 0.1741, 0.9999], ["Si", 0.5011, 0.4994, 0.0007], ["Si", 0.6591, 0.8284, 0.999], ["Si", 0.5007, 0.0018, 0.9991], ["Si", 0.6674, 0.334, 0.0001], ["Si", 0.8285, 0.6695, 0.9996], ["Si", 0.8283, 0.1648, 0.9994], ["C", 0.1665, 0.6676, 0.015], ["C", 0.3318, 0.0016, 0.0126], ["C", 0.1662, 0.1673, 0.0145], ["C", 0.3306, 0.4997, 0.0125], ["C", 0.4979, 0.834, 0.0144], ["C", 0.5014, 0.3351, 0.0155], ["C", 0.6636, 0.6669, 0.0151], ["C", 0.828, 0.9974, 0.0138], ["C", 0.6653, 0.1666, 0.0145], ["C", 0.8332, 0.504, 0.0138], ["C", 0.9975, 0.8353, 0.0139], ["C", 0.9958, 0.332, 0.0144], ["Si", 0.167, 0.6669, 0.0585], ["Si", 0.3333, 0.0004, 0.0577], ["Si", 0.1666, 0.1666, 0.0584], ["Si", 0.3326, 0.4999, 0.0578], ["Si", 0.4998, 0.8335, 0.0582], ["Si", 0.5004, 0.3336, 0.0587], ["Si", 0.6663, 0.6667, 0.0586], ["Si", 0.8317, 0.999, 0.058], ["Si", 0.6666, 0.1664, 0.0582], ["Si", 0.8333, 0.501, 0.058], ["Si", 0.9993, 0.8336, 0.0582], ["Si", 0.9989, 0.3328, 0.0582], ["C", 0.1667, 0.5, 0.0728], ["C", 0.3333, 0.8333, 0.0728], ["C", 0.1667, 1.0, 0.0728], ["C", 0.3333, 0.3333, 0.0728], ["C", 0.5, 0.6667, 0.0728], ["C", 0.5, 0.1667, 0.0728], ["C", 0.6667, 0.5, 0.0728], ["C", 0.8333, 0.8333, 0.0728], ["C", 0.6667, 1.0, 0.0728], ["C", 0.8333, 0.3333, 0.0728], ["C", 0.0, 0.6667, 0.0728], ["C", 0.0, 0.1667, 0.0728], ["Si", 0.1667, 0.5, 0.1167], ["Si", 0.3333, 0.8333, 0.1167], ["Si", 0.1667, 1.0, 0.1167], ["Si", 0.3333, 0.3333, 0.1167], ["Si", 0.5, 0.6667, 0.1167], ["Si", 0.5, 0.1667, 0.1167], ["Si", 0.6667, 0.5, 0.1167], ["Si", 0.8333, 0.8333, 0.1167], ["Si", 0.6667, 1.0, 0.1167], ["Si", 0.8333, 0.3333, 0.1167], ["Si", 0.0, 0.6667, 0.1167], ["Si", 0.0, 0.1667, 0.1167], ["C", 0.1667, 0.6667, 0.1314], ["C", 0.3333, 0.0, 0.1314], ["C", 0.1667, 0.1667, 0.1314], ["C", 0.3333, 0.5, 0.1314], ["C", 0.5, 0.8333, 0.1314], ["C", 0.5, 0.3333, 0.1314], ["C", 0.6667, 0.6667, 0.1314], ["C", 0.8333, 0.0, 0.1314], ["C", 0.6667, 0.1667, 0.1314], ["C", 0.8333, 0.5, 0.1314], ["C", 0.0, 0.8333, 0.1314], ["C", 0.0, 0.3333, 0.1314], ["Si", 0.1667, 0.6667, 0.1751], ["Si", 0.3333, 0.0, 0.1751], ["Si", 0.1667, 0.1667, 0.1751], ["Si", 0.3333, 0.5, 0.1751], ["Si", 0.5, 0.8333, 0.1751], ["Si", 0.5, 0.3333, 0.1751], ["Si", 0.6667, 0.6667, 0.1751], ["Si", 0.8333, 0.0, 0.1751], ["Si", 0.6667, 0.1667, 0.1751], ["Si", 0.8333, 0.5, 0.1751], ["Si", 0.0, 0.8333, 0.1751], ["Si", 0.0, 0.3333, 0.1751], ["C", 1.0, 0.5, 0.1896], ["C", 0.1667, 0.8333, 0.1896], ["C", 0.0, 0.0, 0.1896], ["C", 0.1667, 0.3333, 0.1896], ["C", 0.3333, 0.6667, 0.1896], ["C", 0.3333, 0.1667, 0.1896], ["C", 0.5, 0.5, 0.1896], ["C", 0.6667, 0.8333, 0.1896], ["C", 0.5, 1.0, 0.1896], ["C", 0.6667, 0.3333, 0.1896], ["C", 0.8333, 0.6667, 0.1896], ["C", 0.8333, 0.1667, 0.1896], ["Si", 1.0, 0.5, 0.2335], ["Si", 0.1667, 0.8333, 0.2335], ["Si", 0.0, 0.0, 0.2335], ["Si", 0.1667, 0.3333, 0.2335], ["Si", 0.3333, 0.6667, 0.2335], ["Si", 0.3333, 0.1667, 0.2335], ["Si", 0.5, 0.5, 0.2335], ["Si", 0.6667, 0.8333, 0.2335], ["Si", 0.5, 1.0, 0.2335], ["Si", 0.6667, 0.3333, 0.2335], ["Si", 0.8333, 0.6667, 0.2335], ["Si", 0.8333, 0.1667, 0.2335], ["C", 0.1667, 0.6667, 0.2481], ["C", 0.3333, 0.0, 0.2481], ["C", 0.1667, 0.1667, 0.2481], ["C", 0.3333, 0.5, 0.2481], ["C", 0.5, 0.8333, 0.2481], ["C", 0.5, 0.3333, 0.2481], ["C", 0.6667, 0.6667, 0.2481], ["C", 0.8333, 0.0, 0.2481], ["C", 0.6667, 0.1667, 0.2481], ["C", 0.8333, 0.5, 0.2481], ["C", 0.0, 0.8333, 0.2481], ["C", 0.0, 0.3333, 0.2481], ["H", 0.1667, 0.6667, 0.2729], ["H", 0.3333, 0.0, 0.2729], ["H", 0.1667, 0.1667, 0.2729], ["H", 0.3333, 0.5, 0.2729], ["H", 0.5, 0.8333, 0.2729], ["H", 0.5, 0.3333, 0.2729], ["H", 0.6667, 0.6667, 0.2729], ["H", 0.8333, 0.0, 0.2729], ["H", 0.6667, 0.1667, 0.2729], ["H", 0.8333, 0.5, 0.2729], ["H", 0.0, 0.8333, 0.2729], ["H", 0.0, 0.3333, 0.2729], ["Hf", 0.9922, 0.8465, 0.9336], ["O", 0.182, 0.1737, 0.7223], ["O", 0.4177, 0.9513, 0.7648], ["O", 0.6865, 0.9935, 0.908], ["O", 0.3335, 0.6858, 0.9605], ["O", 0.005, 0.677, 0.9105], ["Hf", 0.599, 0.3662, 0.7549], ["Be", 0.4822, 0.2325, 0.6885], ["O", 0.1365, 0.3036, 0.9619], ["Be", 0.1379, 0.1886, 0.8438], ["Be", 0.2115, 0.3843, 0.9315], ["O", 0.6713, 0.251, 0.8501], ["Hf", 0.996, 0.6361, 0.8638], ["Hf", 0.3306, 0.0376, 0.7971], ["O", 0.5673, 0.3664, 0.9135], ["O", 0.1808, 0.1342, 0.8108], ["O", 0.8424, 0.1642, 0.7913], ["Be", 0.6477, 0.6588, 0.9467], ["Be", 0.982, 0.1623, 0.9478], ["O", 0.838, 0.1556, 0.9613], ["Be", 0.6642, 0.3143, 0.9294], ["O", 0.0291, 0.3279, 0.7255], ["Be", 0.4659, 0.3674, 0.9408], ["Be", 0.3515, 0.709, 0.8615], ["Be", 0.3138, 0.1535, 0.7401], ["Hf", 0.7266, 0.6152, 0.8249], ["O", 0.8938, 0.8764, 0.8993], ["Hf", 0.0113, 0.94, 0.7242], ["O", 0.1329, 0.2766, 0.7731], ["O", 0.7523, 0.5302, 0.7297], ["O", 0.0337, 0.0152, 0.6767], ["Be", 0.0102, 0.3351, 0.6879], ["O", 0.7673, 0.5517, 0.869], ["O", 0.3568, 0.2104, 0.9623], ["O", 0.1835, 0.0226, 0.9199], ["Be", 0.6855, 0.0986, 0.6897], ["O", 0.3287, 0.6628, 0.6704], ["Be", 0.0199, 0.3481, 0.8973], ["O", 0.5381, 0.0155, 0.6733], ["O", 0.1018, 0.8511, 0.8612], ["O", 0.5089, 0.4943, 0.7421], ["O", 0.9515, 0.9793, 0.7684], ["O", 0.6683, 0.8212, 0.6755], ["O", 0.5112, 0.9958, 0.9615], ["O", 0.5037, 0.502, 0.6728], ["O", 0.6378, 0.8745, 0.7827], ["O", 0.0188, 0.7617, 0.7281], ["Hf", 0.6397, 0.0597, 0.765], ["Be", 0.3436, 0.4525, 0.8368], ["Be", 0.3493, 0.3287, 0.883], ["O", 0.1953, 0.7838, 0.7994], ["Hf", 0.1551, 0.6481, 0.9331], ["O", 0.647, 0.4229, 0.803], ["Be", 0.7946, 0.1547, 0.9239], ["O", 0.7083, 0.6941, 0.7839], ["Be", 0.3779, 0.6905, 0.7038], ["O", 0.6915, 0.7807, 0.844], ["O", 0.3243, 0.859, 0.9091], ["O", 0.9599, 0.1924, 0.9116], ["O", 0.1794, 0.3625, 0.8448], ["O", 0.7847, 0.8336, 0.728], ["O", 0.4275, 0.7514, 0.8287], ["O", 0.0354, 0.4939, 0.6735], ["O", 0.0354, 0.4734, 0.8102], ["Be", 0.7823, 0.308, 0.8761], ["O", 0.7506, 0.264, 0.9104], ["O", 0.2636, 0.1799, 0.8672], ["Be", 0.0619, 0.1123, 0.7864], ["O", 0.14, 0.8094, 0.9623], ["O", 0.818, 0.6688, 0.6743], ["O", 0.842, 0.1955, 0.6739], ["O", 0.1646, 0.7967, 0.6728], ["Be", 0.31, 0.7271, 0.8042], ["Hf", 0.6534, 0.6254, 0.7026], ["Be", 0.6634, 0.8719, 0.7107], ["O", 0.9253, 0.6502, 0.8195], ["Be", 0.5736, 0.088, 0.8383], ["O", 0.3103, 0.3265, 0.9188], ["O", 0.6724, 0.0106, 0.838], ["O", 0.6324, 0.7976, 0.9607], ["Hf", 0.2085, 0.7809, 0.7503], ["O", 0.446, 0.7155, 0.8902], ["O", 0.752, 0.2893, 0.7553], ["Be", 0.1274, 0.2709, 0.7371], ["O", 0.6835, 0.0249, 0.7219], ["O", 0.21, 0.9855, 0.7518], ["O", 0.6307, 0.3097, 0.6731], ["Hf", 0.964, 0.3582, 0.7688], ["O", 0.6689, 0.3318, 0.9636], ["O", 0.514, 0.7226, 0.7229], ["Be", 0.6004, 0.847, 0.8237], ["O", 0.3938, 0.4655, 0.8026], ["Be", 0.9107, 0.6073, 0.7374], ["Be", 0.656, 0.5142, 0.8962], ["Hf", 0.4892, 0.636, 0.7695], ["O", 0.4684, 0.2126, 0.7238], ["O", 0.1422, 0.3046, 0.6725], ["O", 0.9519, 0.3967, 0.8701], ["Hf", 0.5006, 0.8572, 0.9296], ["O", 0.3991, 0.015, 0.8425], ["O", 0.9473, 0.0964, 0.8448], ["O", 0.5195, 0.506, 0.9625], ["Be", 0.7837, 0.8536, 0.768], ["O", 0.2381, 0.6776, 0.7173], ["O", 0.3137, 0.6602, 0.773], ["Hf", 0.2723, 0.994, 0.8799], ["O", 0.9982, 0.5726, 0.7621], ["O", 0.3798, 0.235, 0.7739], ["O", 0.8165, 0.6932, 0.9612], ["Be", 0.0926, 0.4509, 0.8432], ["O", 0.5597, 0.1507, 0.8001], ["O", 0.9957, 0.0156, 0.9615], ["O", 0.1566, 0.4714, 0.9139], ["O", 0.3297, 0.1835, 0.672], ["O", 0.6277, 0.6333, 0.9104], ["O", 0.4477, 0.4792, 0.8655], ["Be", 0.5109, 0.6171, 0.8874], ["Be", 0.6422, 0.2952, 0.819], ["Be", 0.0312, 0.6174, 0.7989], ["O", 0.0151, 0.5109, 0.9629], ["Be", 0.2525, 0.1689, 0.9349], ["O", 0.1824, 0.6262, 0.8585], ["Be", 0.1819, 0.1819, 0.6845], ["Be", 0.2872, 0.2993, 0.7904], ["Hf", 0.7981, 0.9519, 0.8747], ["Be", 0.1731, 0.6596, 0.6831], ["Be", 0.8325, 0.1073, 0.824]]}, "definitions": "The barrier for holes is the channel's valence edge less the insulator's, and that for electrons is the insulator's conduction edge less the channel's. By our own rule, the glass's valence edge passes over one filled level for every 20 anions, which in oxides usually puts it 0.2 to 0.7 eV under the highest, and with nitrogen can put it further. Its conduction edge passes over up to as many empty levels that are spread over fewer than ten atoms.", "run_times": ["r²SCAN and HSE06 on the channel's crystal (8 atoms): 8 s on 16 vCPUs (Intel Xeon).", "melt, quench and vibrations of the glass with PET-MAD, 6 runs (124 atoms): 1,548 to 3,564 s each on 4 vCPUs (AMD EPYC, Intel Xeon).", "r²SCAN relaxation of the glass in the DFT code, 6 runs (124 atoms): 141 to 421 s each on 16 vCPUs (AMD EPYC, Intel Xeon).", "levels of the glass in the DFT code, once with HSE06 and twice with dielectric-dependent PBE0, 6 runs (124 atoms): 295 to 444 s each on 16 vCPUs (AMD EPYC).", "melt and quench of the insulator on the channel with PET-MAD, 10 runs (295 atoms): 850 to 1,586 s each on 16 vCPUs (AMD EPYC, Intel Xeon).", "r²SCAN relaxation of the stack in the DFT code, 10 runs (391 atoms): 220 to 431 s each on 16 vCPUs (AMD EPYC, Intel Xeon)."]}